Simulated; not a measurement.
{"subject": "A step of wet etching: the Si–Si bond of Si(SiH₃)F₂–SiH₃, attacked in water by HF with acetic acid, with 3 further water molecules", "context": "The cluster is a free molecule that stands for one site of silicon, with no lattice to hold it. The etchant is met in HF diluted with acetic acid. Clusters and etchants are crossed systematically, so this needn't be a workable etch, and one step's rate isn't a film's etch rate.", "cluster_smiles": "F[Si:1](F)([SiH3])[SiH3:2]", "etchant_smiles": "[FH:3].CC(O)=O", "numbered_atoms": "1 is the centre, 2 leaves it, and 3 or an atom like it attacks. Protons on N, O, S and halogens are free to move, so the names are of the starting forms.", "total_charge": 0, "method": {"search": "A learned potential (OrbMol-v2), with a correction for the solvent that we fitted to DFT, searched at random for the complexes, intermediates and saddles, with protons passing directly or by way of the other molecules. It kept only paths on which the named etchant breaks the named bond, though a water may bind the centre too, and which leave the cluster's other bonds whole. So an attack by another of the molecules, on another bond or on a capping group may be faster. Most of that search ran on a quicker network that we taught to copy the potential, which then refined the lowest. All structures are closed shells, so no path by way of radicals, or of the solid's own electrons and holes, was searched.", "structures_and_vibrations": "B3LYP-D4 in PySCF, in a C-PCM continuum of water with SMD's radii (but at least 2 Å for metals), then converged the lowest candidates, followed each saddle downhill to both its ends by relaxations in short steps, and gave the vibrations, by differences of its forces. Its basis is def2-SVP on H to F, and def2-TZVP on heavier atoms without the main groups' f functions, with diffuse functions on N, chalcogens and halogens. Every structure, vibration and energy here is from DFT or beyond. ", "energies": "Final energies are single points by PySCF, in the def2-TZVPD basis with density fitting, in SMD's continuum of water at 25 °C, with SMD18's radii for Br and I and at least 2 Å for each metal. Elements past Kr have def2's scalar-relativistic core potentials, and there is no other relativity, no spin–orbit coupling and no counterpoise correction. The second continuum is C-PCM, with 1.2 times the van der Waals radii (1.32 Å for H, and at least 2.4 Å for metals) and no surface tensions. The values in a vacuum are on the same structures. There most ions with two or more negative charges don't bind their last electrons, which only the basis holds in. CCSD(T) is a composite estimate of its basis limit in a vacuum, with ωB97M-V's solvation energy added: Hartree–Fock in quadruple zeta, MP2's correlation extrapolated from triple and quadruple zeta (both by PySCF), and Psi4's DLPNO-CCSD(T) less its local MP2 in triple zeta, with its normal cut-offs, but for a tight one on pairs and looser ones on triples. The bases are jun-cc-pV(n+d)Z for H, B to F and Al to Cl, cc-pwCVnZ for the d block, and aug-cc-pwCVnZ less its highest diffuse shell for the heavier p block, with core potentials from Cu on. The d block's outer cores and the heavier p block's d shells are correlated, and other cores are frozen. On 14 small reactions of ours, the local approximation was 0.014 eV (0.6% of their mean size) from canonical CCSD(T) on average, and at most 0.04 eV (3%), and bound every complex a little too weakly.", "charges_and_bond_orders": "Charges, Wiberg's bond orders (both in intrinsic atomic orbitals) and frontier levels are ωB97M-V's in SMD. Atoms are numbered by their lines in that point's own structure, and angles are in degrees.", "free_energies": "A free energy adds to each method's energy the zero-point and thermal terms of a rigid rotor and harmonic oscillator, with Grimme's free-rotor entropy for soft modes, at 1 mol/L. Each state is the lowest arrangement that was found for it, with no symmetry number or entropy of conformers, so values are for one bond. Changes of conformer and of hydrogen bonds, the moves of protons away from an intermediate's centre or within the reactants' and products' complexes, and a metal's uptake of water are all taken to be fast.", "barriers_and_rates": "The barrier is the largest rise in free energy along the path, from the separate reactants, their complex, or any intermediate that is reached before that rise's top. B3LYP-D4, with estimated thermal terms, judges which minima off the path are so reached. But where such a minimum seemed deep enough to raise the barrier, and its way in lay within about 30 kJ/mol of that top, ωB97M-V at 25 °C settles it for all methods. Every method's barrier is along the path that is lowest by ωB97M-V, which needn't be its own lowest. Rates are Eyring's, with no tunnelling or recrossing. The continuum is that of pure water at 25 °C at every temperature, which is a rough stand-in for a hot or concentrated bath, and its own entropy is counted in the energy. Bringing molecules together costs a gas's entropy here, so a barrier from the separate reactants probably grows too fast with temperature, by roughly 15 kJ/mol in 100 K, and these rates give no reliable activation energy."}, "known_errors": "These calculations missed their check against measurements, in every method. On 31 measured rates of molecules in water, ωB97M-V's barriers are 13 kJ/mol (17%) off on average, which is over a hundredfold in rate. It orders 49 of 53 clearly different pairs of molecules' rates rightly, but its differences are about as far off as the measured ones are large. Against 19 etch rates of Si, Ge and their compounds, each taken as one site's barrier, it's 27 kJ/mol (30%) off, and orders only 16 of 21 clear pairs rightly, so it doesn't predict selectivities. Its 22 activation energies are 30 kJ/mol (51%) too low on average. No molecule tested an oxidation, fluoride's attack on Si, or any bond of Si or Ge but Si–O, and nothing tested HfO₂, ZrO₂, a low-k film or any III–V compound but AlN. For Si–Si and Si–H bonds, ωB97M-V's barriers are 4 kJ/mol (5%) off on average against five etch rates of silicon, in baths with no oxidant. In our own tests, three new searches in place of the one, with an earlier and less thorough way of following them up, moved 102 barriers by 4 kJ/mol (6%) on average, 13 of them by over 10, and by at most 26. Converging and vibrating the structures again in a triple-zeta basis on every atom moved 21 smaller cases' barriers by 1.2 kJ/mol (1.4%) on average, and by at most 4. The forces leave out the grid's response. Adding it, on a finer grid, moved 34 structures' free energies by 0.3 kJ/mol on average (0.4% of a typical barrier), and by at most 3.", "separate_reactants": {"about": "The zero of every level is the cluster alone at 1 mol/L, and the etchant together with its waters at 1 mol/L, each in the continuum. That leaves out the coming together of C₂H₄O₂ and HF from a dilute bath, whose free energy is +5 kJ/mol by ωB97M-V at 1 mol/L, from three waters round each.", "cluster": {"centre": "Si2", "centre's_charge": 1.17, "centre's_neighbours": [{"atoms": "Si2–Si5", "group": "SiH₃, which leaves", "length_ang": 2.356, "bond_order": 0.94, "charge": 0.35}, {"atoms": "Si2–F1", "group": "F", "length_ang": 1.63, "bond_order": 0.62, "charge": -0.58, "hydrogen_bonds_accepted": 0, "angle_from_the_leaving_atom": 108}, {"atoms": "Si2–F3", "group": "F", "length_ang": 1.63, "bond_order": 0.62, "charge": -0.58, "hydrogen_bonds_accepted": 0, "angle_from_the_leaving_atom": 108}, {"atoms": "Si2–Si4", "group": "SiH₃", "length_ang": 2.356, "bond_order": 0.94, "charge": 0.35, "angle_from_the_leaving_atom": 120}], "highest_filled_eV": -9.652, "lowest_empty_eV": 0.825}, "etchant_with_its_waters": {"molecules": "C₂H₄O₂ + HF + 3 H₂O", "highest_filled_eV": -10.749}}, "mechanism": "associative: the centre takes a new group, and the bond breaks afterwards", "lowest_path_found": [{"point": "the reactants' complex", "molecules": "Si₃H₆F₂ + C₂H₄O₂ + HF + 3 H₂O", "free_energy_at_25_C_kJ_per_mol": {"ωB97M-V": 15.8, "PBE0-D3(BJ)": 25.5, "r²SCAN-D4": 20.2, "LC-ωPBE-D3(BJ)": 18.7, "ωB97M-V in C-PCM": 23.9}, "energy_without_thermal_terms_by_ωB97M-V_kJ_per_mol": -47.8, "centre": "Si2", "centre's_charge": 1.15, "centre's_neighbours": [{"atoms": "Si2–Si5", "group": "SiH₃, which leaves", "length_ang": 2.348, "bond_order": 0.94, "charge": 0.36}, {"atoms": "Si2–F1", "group": "F", "length_ang": 1.64, "bond_order": 0.6, "charge": -0.59, "hydrogen_bonds_accepted": 0, "angle_from_the_leaving_atom": 107}, {"atoms": "Si2–F3", "group": "F", "length_ang": 1.641, "bond_order": 0.6, "charge": -0.6, "hydrogen_bonds_accepted": 0, "angle_from_the_leaving_atom": 107}, {"atoms": "Si2–Si4", "group": "SiH₃", "length_ang": 2.353, "bond_order": 0.94, "charge": 0.35, "angle_from_the_leaving_atom": 126}]}, {"point": "saddle 1", "what": "Between the two ends of its descents, Si2–F6 forms, H26 moves from F6 to O11 and H30 moves from O11 to O13.", "unstable_mode_per_cm": "181i", "that_mode_mostly_changes": ["F6–H26", "Si2–F6", "O11–H26"], "free_energy_at_25_C_kJ_per_mol": {"ωB97M-V": 21.1, "PBE0-D3(BJ)": 29.4, "r²SCAN-D4": 21.8, "LC-ωPBE-D3(BJ)": 22.0, "ωB97M-V in C-PCM": 34.5}, "energy_without_thermal_terms_by_ωB97M-V_kJ_per_mol": -38.4, "centre": "Si2", "centre's_charge": 1.15, "centre's_neighbours": [{"atoms": "Si2–Si5", "group": "SiH₃, which leaves", "length_ang": 2.343, "bond_order": 0.94, "charge": 0.36}, {"atoms": "Si2–F1", "group": "F", "length_ang": 1.639, "bond_order": 0.61, "charge": -0.59, "hydrogen_bonds_accepted": 0, "angle_from_the_leaving_atom": 110}, {"atoms": "Si2–F3", "group": "F", "length_ang": 1.683, "bond_order": 0.53, "charge": -0.6, "hydrogen_bonds_accepted": 1, "angle_from_the_leaving_atom": 102}, {"atoms": "Si2–Si4", "group": "SiH₃", "length_ang": 2.343, "bond_order": 0.94, "charge": 0.36, "angle_from_the_leaving_atom": 130}, {"atoms": "Si2–F6", "group": "F", "length_ang": 2.3, "bond_order": 0.16, "charge": -0.61, "hydrogen_bonds_accepted": 1, "angle_from_the_leaving_atom": 80}], "other_changing_bonds": [{"atoms": "F6–H26", "length_ang": 1.196, "bond_order": 0.35}, {"atoms": "O11–H26", "length_ang": 1.154, "bond_order": 0.47}, {"atoms": "O11–H30", "length_ang": 1.027, "bond_order": 0.65}, {"atoms": "O13–H30", "length_ang": 1.542, "bond_order": 0.18}], "other_imaginary_modes_counted_as_real_per_cm": ["26i"]}, {"point": "intermediate 1", "what": "an adduct", "molecules": "Si₃H₆F₃⁻ + C₂H₄O₂ + H₃O⁺ + 2 H₂O", "free_energy_at_25_C_kJ_per_mol": {"ωB97M-V": 7.5, "PBE0-D3(BJ)": 17.6, "r²SCAN-D4": 11.8, "LC-ωPBE-D3(BJ)": 8.9, "ωB97M-V in C-PCM": 22.2}, "energy_without_thermal_terms_by_ωB97M-V_kJ_per_mol": -58.1, "centre": "Si2", "centre's_charge": 1.2, "centre's_neighbours": [{"atoms": "Si2–Si5", "group": "SiH₃, which leaves", "length_ang": 2.35, "bond_order": 0.92, "charge": 0.32}, {"atoms": "Si2–F1", "group": "F", "length_ang": 1.8, "bond_order": 0.41, "charge": -0.64, "hydrogen_bonds_accepted": 1, "angle_from_the_leaving_atom": 89}, {"atoms": "Si2–F3", "group": "F", "length_ang": 1.656, "bond_order": 0.58, "charge": -0.61, "hydrogen_bonds_accepted": 0, "angle_from_the_leaving_atom": 113}, {"atoms": "Si2–Si4", "group": "SiH₃", "length_ang": 2.352, "bond_order": 0.92, "charge": 0.31, "angle_from_the_leaving_atom": 134}, {"atoms": "Si2–F6", "group": "F", "length_ang": 1.799, "bond_order": 0.41, "charge": -0.63, "hydrogen_bonds_accepted": 1, "angle_from_the_leaving_atom": 92}]}, {"point": "held point 1", "what": "No lower saddle was found for this part, in which Si2–Si5 breaks. In its place this is the structure relaxed with Si2–Si5 held apart, from which DFT falls to the bonded side when it's let go.", "force_left_on_that_bond_eV_per_ang": 0.04, "free_energy_at_25_C_kJ_per_mol": {"ωB97M-V": 73.0, "PBE0-D3(BJ)": 79.5, "r²SCAN-D4": 69.9, "LC-ωPBE-D3(BJ)": 90.2, "ωB97M-V in C-PCM": 92.9}, "energy_without_thermal_terms_by_ωB97M-V_kJ_per_mol": 19.9, "centre": "Si2", "centre's_charge": 1.65, "centre's_neighbours": [{"atoms": "Si2–Si5", "group": "SiH₃, which leaves", "length_ang": 3.819, "bond_order": 0.05, "charge": -0.25}, {"atoms": "Si2–F1", "group": "F", "length_ang": 1.602, "bond_order": 0.65, "charge": -0.57, "hydrogen_bonds_accepted": 0, "angle_from_the_leaving_atom": 69}, {"atoms": "Si2–F3", "group": "F", "length_ang": 1.612, "bond_order": 0.64, "charge": -0.58, "hydrogen_bonds_accepted": 0, "angle_from_the_leaving_atom": 168}, {"atoms": "Si2–Si4", "group": "SiH₃", "length_ang": 2.335, "bond_order": 0.93, "charge": 0.35, "angle_from_the_leaving_atom": 67}, {"atoms": "Si2–F6", "group": "F", "length_ang": 1.602, "bond_order": 0.65, "charge": -0.57, "hydrogen_bonds_accepted": 0, "angle_from_the_leaving_atom": 88}], "other_imaginary_modes_counted_as_real_per_cm": ["15i"]}, {"point": "intermediate 2", "what": "an intermediate with the bond broken and a new group on the centre", "molecules": "Si₂H₃F₃ + C₂H₄O₂ + SiH₃⁻ + H₃O⁺ + 2 H₂O", "free_energy_at_25_C_kJ_per_mol": {"ωB97M-V": 68.4, "PBE0-D3(BJ)": 78.9, "r²SCAN-D4": 69.0, "LC-ωPBE-D3(BJ)": 89.7, "ωB97M-V in C-PCM": 86.8}, "energy_without_thermal_terms_by_ωB97M-V_kJ_per_mol": 8.2, "centre": "Si2", "centre's_charge": 1.66, "centre's_neighbours": [{"atoms": "Si2–Si5", "group": "SiH₃, which leaves", "length_ang": 3.855, "bond_order": 0, "charge": -0.24}, {"atoms": "Si2–F1", "group": "F", "length_ang": 1.61, "bond_order": 0.64, "charge": -0.58, "hydrogen_bonds_accepted": 0, "angle_from_the_leaving_atom": 161}, {"atoms": "Si2–F3", "group": "F", "length_ang": 1.605, "bond_order": 0.65, "charge": -0.57, "hydrogen_bonds_accepted": 0, "angle_from_the_leaving_atom": 89}, {"atoms": "Si2–Si4", "group": "SiH₃", "length_ang": 2.335, "bond_order": 0.93, "charge": 0.35, "angle_from_the_leaving_atom": 76}, {"atoms": "Si2–F6", "group": "F", "length_ang": 1.6, "bond_order": 0.64, "charge": -0.57, "hydrogen_bonds_accepted": 0, "angle_from_the_leaving_atom": 59}]}, {"point": "saddle 2", "what": "Between the two ends of its descents, H26 moves from O11 to Si5 and H29 moves from O13 to O11.", "unstable_mode_per_cm": "679i", "that_mode_mostly_changes": ["O13–H29", "O11–H29"], "free_energy_at_25_C_kJ_per_mol": {"ωB97M-V": 64.4, "PBE0-D3(BJ)": 71.3, "r²SCAN-D4": 61.7, "LC-ωPBE-D3(BJ)": 81.9, "ωB97M-V in C-PCM": 80.8}, "energy_without_thermal_terms_by_ωB97M-V_kJ_per_mol": 13.9, "note": "By ωB97M-V, with the thermal terms, it lies under a neighbouring minimum, and so is no barrier from that side.", "centre": "Si2", "centre's_charge": 1.67, "centre's_neighbours": [{"atoms": "Si2–Si5", "group": "SiH₃, which leaves", "length_ang": 4.16, "bond_order": 0, "charge": -0.19}, {"atoms": "Si2–F1", "group": "F", "length_ang": 1.607, "bond_order": 0.64, "charge": -0.58, "hydrogen_bonds_accepted": 0, "angle_from_the_leaving_atom": 92}, {"atoms": "Si2–F3", "group": "F", "length_ang": 1.608, "bond_order": 0.64, "charge": -0.58, "hydrogen_bonds_accepted": 0, "angle_from_the_leaving_atom": 163}, {"atoms": "Si2–Si4", "group": "SiH₃", "length_ang": 2.334, "bond_order": 0.93, "charge": 0.34, "angle_from_the_leaving_atom": 66}, {"atoms": "Si2–F6", "group": "F", "length_ang": 1.6, "bond_order": 0.65, "charge": -0.57, "hydrogen_bonds_accepted": 0, "angle_from_the_leaving_atom": 65}], "other_changing_bonds": [{"atoms": "Si5–H26", "length_ang": 2.139, "bond_order": 0.28}, {"atoms": "O11–H26", "length_ang": 1.059, "bond_order": 0.61}, {"atoms": "O11–H29", "length_ang": 1.206, "bond_order": 0.43}, {"atoms": "O13–H29", "length_ang": 1.217, "bond_order": 0.41}]}, {"point": "the products' complex", "molecules": "Si₂H₅OF₃ + C₂H₄O₂ + SiH₄ + 2 H₂O", "free_energy_at_25_C_kJ_per_mol": {"ωB97M-V": -110.2, "PBE0-D3(BJ)": -84.1, "r²SCAN-D4": -103.9, "LC-ωPBE-D3(BJ)": -98.3, "ωB97M-V in C-PCM": -100.6}, "energy_without_thermal_terms_by_ωB97M-V_kJ_per_mol": -164.4, "centre": "Si2", "centre's_charge": 1.64, "centre's_neighbours": [{"atoms": "Si2–Si5", "group": "SiH₄, which leaves", "length_ang": 4.432, "bond_order": 0, "charge": 0.56}, {"atoms": "Si2–F1", "group": "F", "length_ang": 1.635, "bond_order": 0.61, "charge": -0.59, "hydrogen_bonds_accepted": 0}, {"atoms": "Si2–F3", "group": "F", "length_ang": 1.717, "bond_order": 0.48, "charge": -0.62, "hydrogen_bonds_accepted": 1}, {"atoms": "Si2–Si4", "group": "SiH₃", "length_ang": 2.342, "bond_order": 0.91, "charge": 0.29}, {"atoms": "Si2–F6", "group": "F", "length_ang": 1.734, "bond_order": 0.46, "charge": -0.61, "hydrogen_bonds_accepted": 1}, {"atoms": "Si2–O13", "group": "OH₂", "length_ang": 1.724, "bond_order": 0.58, "charge": -0.73, "hydrogen_bonds_accepted": 0}]}], "barrier": {"at_25_C_kJ_per_mol": {"ωB97M-V": 73.0, "PBE0-D3(BJ)": 79.5, "r²SCAN-D4": 69.9, "LC-ωPBE-D3(BJ)": 90.2, "ωB97M-V in C-PCM": 92.9}, "range_over_the_methods_kJ_per_mol": 23.0, "that_range_as_percent_of_ωB97M-V's_barrier": 31, "by_ωB97M-V_it_runs": "from the separate reactants to held point 1", "its_parts_by_ωB97M-V_kJ_per_mol": {"energy_in_a_vacuum": 69.8, "the_continuum": -49.9, "zero_point_energy": -1.8, "thermal_enthalpy": 0.9, "minus_T_times_entropy": 54.1}, "the_same_rise_by_the_structures'_B3LYP-D4_kJ_per_mol": 105.9}, "rates": [{"celsius": 25, "barrier_by_ωB97M-V_kJ_per_mol": 73.0, "log10_of_the_rate_per_second_with_1_mol_per_L_of_etchant_with_its_parts_together": {"ωB97M-V": 0.0, "PBE0-D3(BJ)": -1.1, "r²SCAN-D4": 0.6, "LC-ωPBE-D3(BJ)": -3.0, "ωB97M-V in C-PCM": -3.5}}, {"celsius": 80, "barrier_by_ωB97M-V_kJ_per_mol": 83.4, "log10_of_the_rate_per_second_with_1_mol_per_L_of_etchant_with_its_parts_together": {"ωB97M-V": 0.5, "PBE0-D3(BJ)": -0.4, "r²SCAN-D4": 1.0, "LC-ωPBE-D3(BJ)": -2.0, "ωB97M-V in C-PCM": -2.4}}], "another_path": {"mechanism": "associative: the centre takes a new group, and the bond breaks afterwards", "points": ["the reactants' complex", "saddle 1", "intermediate 1", {"point": "saddle 3", "what": "Between the two ends of its descents, Si2–Si5 breaks and H29 moves from O12 to Si5.", "unstable_mode_per_cm": "94i", "that_mode_mostly_changes": ["Si2–Si5", "Si5–H29"], "free_energy_at_25_C_kJ_per_mol": {"ωB97M-V": 77.0, "PBE0-D3(BJ)": 83.0, "r²SCAN-D4": 72.9, "LC-ωPBE-D3(BJ)": 92.2, "ωB97M-V in C-PCM": 94.2}, "energy_without_thermal_terms_by_ωB97M-V_kJ_per_mol": 23.7, "centre": "Si2", "centre's_charge": 1.56, "centre's_neighbours": [{"atoms": "Si2–Si5", "group": "SiH₃, which leaves", "length_ang": 3.112, "bond_order": 0.27, "charge": -0.18}, {"atoms": "Si2–F1", "group": "F", "length_ang": 1.616, "bond_order": 0.62, "charge": -0.58, "hydrogen_bonds_accepted": 0, "angle_from_the_leaving_atom": 86}, {"atoms": "Si2–F3", "group": "F", "length_ang": 1.642, "bond_order": 0.58, "charge": -0.6, "hydrogen_bonds_accepted": 0, "angle_from_the_leaving_atom": 172}, {"atoms": "Si2–Si4", "group": "SiH₃", "length_ang": 2.331, "bond_order": 0.93, "charge": 0.34, "angle_from_the_leaving_atom": 81}, {"atoms": "Si2–F6", "group": "F", "length_ang": 1.618, "bond_order": 0.62, "charge": -0.57, "hydrogen_bonds_accepted": 0, "angle_from_the_leaving_atom": 74}], "other_changing_bonds": [{"atoms": "Si5–H29", "length_ang": 2.28, "bond_order": 0.15}], "other_imaginary_modes_counted_as_real_per_cm": ["100i", "35i"]}, "the products' complex"], "barrier_at_25_C_kJ_per_mol": {"ωB97M-V": 77.0, "PBE0-D3(BJ)": 83.0, "r²SCAN-D4": 72.9, "LC-ωPBE-D3(BJ)": 92.2, "ωB97M-V in C-PCM": 94.2}}, "net_reaction": {"about": "That bond's reaction with the neutral reagent, between separate molecules in the continuum with no explicit water, each at 1 mol/L but for water, which is pure. Against eight measured equilibria, ωB97M-V's net reactions are 28 kJ/mol (109%) too favourable for the four in which HF replaces a borate's OH, and 6 (47%) off on average for the rest. Against the NBS tables (Wagman et al., J. Phys. Chem. Ref. Data 11, Suppl. 2, 1982), ωB97M-V in SMD hydrates a lone HF 14 kJ/mol (43%) too weakly, and a water 4 kJ/mol (16%) too strongly, which by itself makes the side with HF too high.", "smiles": "F + F[Si](F)([SiH3])[SiH3] >> F[Si](F)(F)[SiH3] + [SiH4]", "free_energy_at_25_C_kJ_per_mol": {"ωB97M-V": -158.3, "PBE0-D3(BJ)": -135.7, "r²SCAN-D4": -154.2, "LC-ωPBE-D3(BJ)": -142.3, "CCSD(T)": -155.2, "ωB97M-V in C-PCM": -159.9}, "energy_without_thermal_terms_by_ωB97M-V_kJ_per_mol": -152.3}, "starts_in_the_search": 7662, "doubts": ["Some of these results are doubtful; see the notes after them."], "series": ["Si–SiH₃, with F or SiH₃ on the centre, in which what changes is the number of SiH₃ groups on the centre", "Si(SiH₃)–SiH₃, with H or F on the centre, in which what changes is the number of F groups on the centre", "Si(SiH₃)–SiH₃, with OH or F on the centre, in which what changes is the number of F groups on the centre", "MF₂ with two M′H₃ groups, one of which leaves, in which what changes is the elements M and M′", "Si(SiH₃)F₂–SiH₃ with each etchant"], "structures_ang": {"the separate cluster": ["F 0.910 0.989 1.767", "Si 0.670 0.075 0.439", "F 2.112 -0.649 0.212", "Si 0.292 1.518 -1.384", "Si -0.909 -1.588 0.980", "H 1.452 2.432 -1.536", "H -0.944 2.298 -1.127", "H 0.124 0.700 -2.611", "H -2.196 -0.929 1.316", "H -0.420 -2.374 2.141", "H -1.090 -2.474 -0.197"], "the reactants' complex": ["F 2.961 0.233 -2.454", "Si 1.480 0.152 -1.754", "F 0.553 0.713 -2.986", "Si 1.418 1.799 -0.074", "Si 0.955 -2.121 -1.491", "F 3.202 -0.791 0.291", "C -2.600 0.576 -2.166", "C -2.071 0.598 -0.765", "O -2.742 1.378 0.055", "O -1.076 -0.042 -0.410", "O 2.126 -1.342 2.391", "O -0.514 -0.841 2.153", "O -1.829 1.558 2.498", "H 0.337 2.772 -0.380", "H 2.715 2.528 -0.076", "H 1.192 1.232 1.272", "H 2.109 -2.945 -1.940", "H 0.644 -2.464 -0.086", "H -0.213 -2.457 -2.348", "H 2.755 -1.037 1.169", "H -3.698 0.551 -2.161", "H -2.289 1.508 -2.665", "H -2.191 -0.278 -2.717", "H -2.336 1.426 0.987", "H 2.228 -2.285 2.595", "H 1.144 -1.187 2.314", "H -0.713 -0.622 1.210", "H -1.059 -1.615 2.361", "H -1.183 2.276 2.582", "H -1.306 0.728 2.595"], "saddle 1": ["F -0.696 0.338 -3.707", "Si -0.207 0.142 -2.155", "F 1.443 0.198 -2.482", "Si -0.510 2.121 -0.939", "Si -0.481 -2.086 -1.485", "F -2.484 0.087 -1.833", "C 1.440 1.316 2.682", "C 1.697 0.459 1.478", "O 2.957 0.422 1.099", "O 0.816 -0.178 0.896", "O -3.499 -0.203 0.267", "O 3.455 -1.024 -1.019", "O -1.653 -0.357 2.048", "H -1.360 1.926 0.257", "H 0.796 2.689 -0.510", "H -1.173 3.114 -1.828", "H -1.232 -2.803 -2.551", "H -1.240 -2.201 -0.220", "H 0.835 -2.759 -1.319", "H -0.758 -0.285 1.629", "H 1.652 0.713 3.581", "H 0.390 1.630 2.710", "H 2.110 2.186 2.693", "H 3.100 -0.185 0.297", "H -3.999 -1.037 0.269", "H -3.002 -0.072 -0.767", "H 3.223 -1.959 -0.907", "H 2.803 -0.681 -1.661", "H -1.658 -1.219 2.493", "H -2.766 -0.291 0.982"], "intermediate 1": ["F -0.213 2.260 -2.076", "Si -0.473 0.504 -2.374", "F -0.580 0.802 -4.000", "Si 1.737 0.122 -1.670", "Si -2.542 0.677 -1.273", "F -0.731 -1.247 -2.695", "C -0.446 -2.905 1.737", "C -0.527 -2.130 0.461", "O -0.712 -2.862 -0.620", "O -0.437 -0.903 0.385", "O 0.061 3.097 0.484", "O 2.663 0.746 2.561", "O 0.167 1.028 1.975", "H 2.070 -1.312 -1.454", "H 2.674 0.630 -2.717", "H 2.070 0.859 -0.422", "H -2.433 1.390 0.027", "H -3.477 1.484 -2.115", "H -3.208 -0.630 -1.023", "H -0.044 2.840 -0.461", "H -1.394 -3.443 1.892", "H -0.252 -2.234 2.581", "H 0.352 -3.659 1.656", "H -0.742 -2.280 -1.432", "H -0.717 3.639 0.690", "H 2.836 -0.021 3.133", "H 1.151 0.906 2.225", "H 0.101 1.862 1.366", "H 3.143 0.558 1.738", "H -0.098 0.220 1.420"], "held point 1": ["F -2.092 0.009 0.387", "Si -1.964 -0.809 -0.985", "F -3.161 -1.885 -0.883", "Si -2.132 0.397 -2.977", "Si 0.302 2.264 -1.032", "F -0.649 -1.711 -0.834", "C -0.027 -2.173 2.441", "C 0.448 -0.759 2.318", "O -0.194 0.105 3.067", "O 1.375 -0.403 1.580", "O 1.814 -0.381 -2.274", "O 0.625 2.556 2.676", "O 2.432 -1.731 -0.303", "H -2.323 1.833 -2.686", "H -3.334 -0.133 -3.677", "H -0.929 0.131 -3.792", "H 1.300 2.708 0.044", "H -0.963 2.634 -0.278", "H 0.393 3.514 -1.898", "H 2.056 -2.626 -0.367", "H 0.082 -2.499 3.487", "H 0.546 -2.834 1.780", "H -1.097 -2.221 2.191", "H 0.140 1.054 2.910", "H 1.251 -0.874 -2.894", "H 1.232 0.381 -1.932", "H -0.065 3.203 2.893", "H 0.802 2.688 1.721", "H 2.145 -1.172 -1.191", "H 1.990 -1.266 0.506"], "intermediate 2": ["F -1.398 -2.241 -1.754", "Si -1.173 -0.649 -1.842", "F -1.085 -0.365 -3.419", "Si -2.903 0.496 -0.769", "Si 0.295 2.861 -1.221", "F 0.319 -0.458 -1.297", "C -1.042 -3.274 1.428", "C -0.193 -2.041 1.444", "O -0.881 -0.917 1.459", "O 1.039 -2.084 1.459", "O 3.236 0.611 -1.012", "O 0.406 1.419 1.678", "O 2.524 0.032 1.383", "H -3.614 1.274 -1.810", "H -2.369 1.376 0.286", "H -3.805 -0.535 -0.201", "H 1.482 2.430 -2.094", "H 0.162 4.265 -1.797", "H -0.779 2.200 -2.090", "H 2.005 -0.844 1.378", "H -0.503 -4.099 0.945", "H -2.003 -3.087 0.933", "H -1.244 -3.554 2.476", "H -0.328 -0.081 1.552", "H 4.102 1.050 -1.047", "H 2.599 1.273 -1.352", "H 0.326 2.002 0.835", "H 0.201 1.989 2.438", "H 2.838 0.237 0.425", "H 1.788 0.713 1.586"], "saddle 2": ["F -3.266 0.907 -2.486", "Si -2.531 0.268 -1.208", "F -3.679 -0.610 -0.501", "Si -0.685 -1.031 -1.797", "Si 0.914 2.493 -1.902", "F -2.316 1.502 -0.212", "C -1.326 -2.927 1.835", "C -0.390 -1.763 1.721", "O -1.007 -0.609 1.518", "O 0.832 -1.864 1.815", "O 3.201 0.497 -0.917", "O 0.364 1.707 1.604", "O 2.530 0.168 1.385", "H -1.032 -2.426 -1.430", "H 0.504 -0.585 -1.050", "H -0.492 -0.917 -3.259", "H 0.927 3.728 -2.789", "H 0.222 3.138 -0.698", "H -0.334 1.830 -2.479", "H 1.970 -0.649 1.504", "H -1.810 -2.882 2.824", "H -0.778 -3.871 1.741", "H -2.118 -2.857 1.075", "H -0.404 0.191 1.540", "H 3.098 -0.326 -1.428", "H 2.497 1.176 -1.322", "H 0.262 2.255 0.798", "H 0.108 2.275 2.348", "H 2.866 0.288 0.222", "H 1.871 0.894 1.547"], "the products' complex": ["F 2.913 0.328 2.232", "Si 1.564 -0.266 1.524", "F 0.703 -0.091 2.999", "Si 1.051 -2.551 1.482", "Si -1.761 -1.199 -1.254", "F 2.402 -0.310 0.007", "C 0.612 1.612 -4.010", "C 0.955 1.212 -2.611", "O 0.370 1.653 -1.618", "O 1.922 0.320 -2.522", "O -2.028 -0.179 3.479", "O -1.495 1.908 1.873", "O 0.546 0.953 0.852", "H -0.428 -2.708 1.482", "H 1.601 -3.267 0.304", "H 1.571 -3.200 2.717", "H -2.107 -0.461 -2.494", "H -0.305 -1.469 -1.235", "H -2.135 -0.389 -0.071", "H 2.096 0.070 -1.577", "H -0.016 2.510 -4.009", "H 1.528 1.772 -4.597", "H 0.058 0.780 -4.476", "H -0.334 1.360 1.319", "H -1.064 -0.342 3.498", "H -2.271 0.011 4.399", "H -2.162 2.017 1.176", "H -1.851 1.208 2.485", "H 0.562 1.203 -0.134", "H -2.498 -2.486 -1.224"], "saddle 3": ["F -0.949 1.458 0.783", "Si -0.499 0.647 2.106", "F -2.005 0.260 2.636", "Si 0.591 -1.413 2.133", "Si 2.379 1.624 1.440", "F -0.121 1.725 3.252", "C -3.260 -1.771 -0.302", "C -2.243 -0.871 -0.931", "O -1.027 -1.080 -0.821", "O -2.740 0.159 -1.567", "O -1.108 1.875 -2.662", "O 0.967 0.432 -1.265", "O 2.836 -1.028 -2.168", "H -0.366 -2.529 2.372", "H 1.538 -1.345 3.274", "H 1.332 -1.645 0.877", "H 3.024 1.182 2.733", "H 2.304 3.118 1.660", "H 3.580 1.546 0.515", "H 3.150 -1.635 -1.476", "H -2.816 -2.744 -0.065", "H -4.138 -1.884 -0.952", "H -3.594 -1.294 0.635", "H -2.042 0.789 -1.956", "H -1.325 2.776 -2.373", "H -0.207 1.710 -2.331", "H 0.132 -0.165 -1.150", "H 1.743 -0.152 -1.630", "H 1.247 0.766 -0.344", "H 3.618 -0.511 -2.424"]}, "notes_on_the_results": {"doubts": ["The highest point of the climb is held point 1, and no saddle, so the barrier is only a rough one.", "The structures' own method gives a barrier 33 kJ/mol higher, so ωB97M-V's own saddle may lie elsewhere."]}, "run_times": ["search by a learned potential (OrbMol-v2) plus a model of solvation (30 atoms): 857 s on 32 vCPUs (Intel Xeon).", "convergence of saddles, with the descents to their ends, by B3LYP-D4 in C-PCM water, in PySCF, 5 runs (30 atoms): 700 to 1,714 s each on 16 vCPUs (AMD EPYC, Intel Xeon).", "relaxation of the lowest candidates by B3LYP-D4 in C-PCM water, in PySCF, 4 runs (30 atoms): 380 to 542 s each on 16 vCPUs (AMD EPYC).", "vibrations by B3LYP-D4 in C-PCM water, in PySCF, 8 runs (30 atoms): 638 to 841 s each on 32 vCPUs (AMD EPYC, Intel Xeon).", "search by a learned potential (OrbMol-v2) plus a model of solvation, 2 runs (11 to 19 atoms): 17 to 799 s each on 16 vCPUs (AMD EPYC).", "relaxation of the lowest candidates by B3LYP-D4 in C-PCM water, in PySCF, 5 runs (2 to 19 atoms): 12 to 205 s each on 4 vCPUs (AMD EPYC, Intel Xeon).", "vibrations by B3LYP-D4 in C-PCM water, in PySCF, 4 runs (2 to 11 atoms): 7 to 132 s each on 4 vCPUs (AMD EPYC, Intel Xeon).", "vibrations by B3LYP-D4 in C-PCM water, in PySCF (19 atoms): 214 s on 16 vCPUs (AMD EPYC).", "search by a learned potential (OrbMol-v2) plus a model of solvation, 3 runs (2 to 8 atoms): 11 to 22 s each on 4 vCPUs (AMD EPYC).", "def2-TZVPD single points in PySCF, in four functionals in SMD water, and in ωB97M-V also in C-PCM and a vacuum, 8 runs (30 atoms): 573 to 800 s each on 8 vCPUs (AMD EPYC, Intel Xeon).", "def2-TZVPD single points in PySCF, in four functionals in SMD water, and in ωB97M-V also in C-PCM and a vacuum, 5 runs (2 to 19 atoms): 11 to 358 s each on 4 vCPUs (AMD EPYC)."]}